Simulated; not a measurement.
{"formula": "RbAcTiO4", "space_group": "P2_1/m", "property": "spin–orbit splittings at the band edges", "method": {"name": "r²SCAN with spin–orbit coupling", "program": "dft", "known_error": "In our tests on 11 semiconductors with no atom heavier than tellurium, r²SCAN's split-off energies were typically 5% under the measured ones (in Carrier and Wei, arXiv:cond-mat/0403409), while its gaps are usually too narrow, and its spin splittings have had only one test against measurement (Sakano et al., arXiv:1205.3005)."}, "notes": ["The bands, and so the gap, were made self-consistent with spin–orbit coupling, with no atom moved.", "The crystal has an inversion, which with time reversal keeps every level twofold, so no band's spins are split.", "Coordinates of k are in the reciprocal axes of the conventional cell.", "The remaining notes are on the crystal's structure and ground state.", "In a wide-gap oxide of Ti, V, Nb, Ta, Mo or W, the gap in r²SCAN is typically 0 to 15% below the measured edge of absorption, by our tests."], "values": {"r²SCAN_gap_without_the_coupling_eV": 4.26, "r²SCAN_gap_with_the_coupling_eV": 4.24, "valence_top_at": "near k = (0, 0.27, 0)", "conduction_bottom_at": "Γ", "valence_spin_splitting_meV": 0, "valence_spin_splitting_coefficient_α_eV_Å": 0, "conduction_spin_splitting_meV": 0, "conduction_spin_splitting_coefficient_α_eV_Å": 0}, "structure": {"cell": {"a": 6.469, "b": 6.037, "c": 8.065, "beta": 94.75}, "sites": [["Rb", "2e", 0.1247, 0.25, 0.3773], ["Ac", "2e", 0.2959, 0.25, 0.9303], ["Ti", "2e", 0.7915, 0.25, 0.8477], ["O", "2e", 0.9328, 0.25, 0.0477], ["O", "2e", 0.9972, 0.25, 0.7068], ["O", "4f", 0.3899, 0.5169, 0.1587]], "relaxed_in": "r²SCAN", "starting_structure": "a calculated one from the Alexandria database"}, "ground_state": {"method": "r²SCAN", "program": "dft", "energy_above_hull_meV_per_atom": 96, "magnetic_order": "none"}, "notes_on_the_results": {"notes": ["Without the coupling, neither edge is a threefold level that lies clear of the other bands, so no split-off energy is given."]}, "run_times": {"this_property": ["r²SCAN+SOC single point with band energies (14 atoms, 36 k-points, with a search for the band edges over many further k-points): 9.9 min on 16 vCPUs (Intel Xeon)."]}}